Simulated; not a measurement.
{"formula": "Mn5O8", "space_group": "R-3m", "property": "effective masses", "method": {"name": "r²SCAN+U without spin–orbit coupling or phonons, as the bare bands' conductivity masses, averaged over each edge's carriers at 300 K", "program": "The DFT code and BoltzTraP2 26.3.1", "known_error": "We have no test on magnets, whose masses depend strongly on the functional and the U."}, "notes": ["A carrier's mass is the harmonic mean over directions.", "The distance to the next band is the least at one k-point, among the states within 0.1 eV of the edge.", "A density-of-states mass is that of one band with both spins which would hold as many carriers.", "The moments are held in their order, which a real crystal may have lost at 300 K. Another order, even of nearly the same energy, can halve or double a heavy mass.", "These masses can depend strongly on the U, and with the same U two codes differed by a quarter in one of our tests. Real carriers in such a crystal may hop as small polarons, which are left out.", "Coordinates of k are in the reciprocal axes of the conventional cell.", "The remaining notes are on the crystal's structure and ground state.", "In our tests on oxides of divalent Mn or Ni, the gap in r²SCAN with a U was mostly too narrow, by up to 1.8 eV.", "r²SCAN+U can choose the wrong magnetic order, or give one to a crystal that really has none."], "caution": "Some of these results are doubtful; see the notes after them.", "structure": {"cell": {"a": 5.861, "c": 15.595}, "sites": [["Mn", "3a", 0, 0, 0], ["Mn", "3b", 0, 0, 0.5], ["Mn", "9d", 0.5, 0, 0.5], ["O", "6c", 0, 0, 0.2287], ["O", "18h", 0.1506, 0.8494, 0.1011]], "relaxed_in": "r²SCAN+U (U = 1.7 eV on Mn)", "starting_structure": "a calculated one from the Alexandria database"}, "values": {"electron_mass_mₑ": 1.9, "electron_masses_by_direction_mₑ": {"in the ab plane": 1.7, "along c": 2.1}, "electron_density_of_states_mass_mₑ": 2.8, "effective_density_of_conduction_states_at_300_K_per_cm3": 1.2e+20, "conduction_bottom_at": "near k = (0, 0.45, 1.02)", "distance_to_the_next_conduction_band_of_its_spin_eV": 0.04, "distance_to_the_conduction_bottom_of_the_other_spin_eV": 0.57, "hole_mass_mₑ": 1.4, "hole_masses_by_direction_mₑ": {"in the ab plane": 1.1, "along c": 3.5}, "hole_density_of_states_mass_mₑ": 2.0, "effective_density_of_valence_states_at_300_K_per_cm3": 7.3e+19, "valence_top_at": "zone-boundary point k = (0.5, 0, 0.5)", "distance_to_the_next_valence_band_of_its_spin_eV": 0.53, "distance_to_the_valence_top_of_the_other_spin_eV": 0.8}, "ground_state": {"method": "r²SCAN+U", "program": "dft", "energy_above_hull_meV_per_atom": 100, "magnetic_order": "ferrimagnetic", "kind_of_order_is_decided_in_this_method": false}, "notes_on_the_results": {"notes": ["The gap of these bands, 0.14 eV, is well under HSE06's, 1.12, but HSE06 can overstate the gaps of such compounds, so either may be the nearer.", "The real crystal may be a metal, without these band edges.", "The remaining notes are on the crystal's structure and ground state.", "The crystal lies 100 meV per atom above another structure of this formula, a measured one (COD 1514100) in space group C2/m.", "The magnetic order is undecided, since the runs disagree on how the lowest states rank."]}, "run_times": {"this_property": ["r²SCAN+U single point with band energies, 6 runs (13 atoms, 400 k-points, spin-polarised): from 6 s (bands at 44 k-points) to 58 s (bands at 258 k-points) on 16 vCPUs, summing to 2.5 min.", "BoltzTraP2, band interpolation and Boltzmann transport (13 atoms, 5 bands, 525 irreducible k-points): 7 s on 4 vCPUs (Intel Xeon).", "Together these used 40 vCPU-minutes."]}}